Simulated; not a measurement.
{"formula": "Rb2Na3InO4", "space_group": "Pnnm", "property": "orbital make-up of the electronic states", "method": {"name": "r²SCAN, with Löwdin's projections of the states", "program": "our DFT code", "known_error": "In our tests on 61 crystals, our DFT code and VASP agreed within 0.05 eV on a centre and 1 point on a share nine times in ten, but another choice of orbitals often changes a share by 10 to 60% of itself, and typically moves a centre by 0.1 eV, or by 0.3 for an early metal's d and 0.7 for a metal's p."}, "notes": ["Our DFT code projects the states on free atoms' orbitals, made orthogonal by Löwdin's method, and our own script averages over energy, so counts and shares are approximate.", "A shell's centre is the mean energy of the middle 80% of its filled states, over all its element's atoms, and its marks are the means around their 10% and 90% points. Its count includes its share of the bonds, so a formally empty shell has one too.", "What a shell has below the lowest energy that is counted, as in the 2s bands of N, O and F, is left out, so its count can be short.", "Energies are from the valence-band top, and states are counted down to −12 eV, or −17 for Rb 4p and In 5s. A shell may have gaps between its marks, so its centre is a mean and needn't be a level. Weight in a distant band can pull a mark far out, and the centre too.", "The shares of the highest filled and the lowest empty state are means over any states that are degenerate with them. Those within 0.3 eV can differ, since a flatter band nearby can outweigh that state.", "These states are calculated without spin–orbit coupling, which would split In 5p and Rb 4p.", "The remaining notes are on the crystal's structure and ground state.", "The gap in r²SCAN is typically 20 to 30% too narrow, by our tests."], "caution": "Some of these results are doubtful; see the notes after them.", "values": {"filled_shells": {"Rb 4p": {"electrons_per_atom": 5.9, "centre_eV": -10.15, "lower_mark_eV": -10.6, "upper_mark_eV": -9.7}, "In 5s": {"electrons_per_atom": 0.8, "centre_eV": -5.26, "lower_mark_eV": -16.4, "upper_mark_eV": -3.5}, "In 5p": {"electrons_per_atom": 0.9, "centre_eV": -1.61, "lower_mark_eV": -3.1, "upper_mark_eV": -1.3}, "O 2p": {"electrons_per_atom": 5.2, "centre_eV": -0.72, "lower_mark_eV": -2.2, "upper_mark_eV": -0.2}}, "shares_within_0.3_eV_of_the_valence_band_top_percent": {"O 2p": 96, "the rest": 4}, "shares_within_0.3_eV_of_the_conduction_band_bottom_percent": {"O 2p": 11, "In 5s": 7, "the rest": 82}, "shares_of_the_highest_filled_state_percent": {"O 2p": 96, "the rest": 4}, "shares_of_the_lowest_empty_state_percent": {"O 2p": 7, "In 5s": 6, "the rest": 86}}, "structure": {"cell": {"a": 9.608, "b": 9.785, "c": 7.424}, "sites": [["Rb", "4e", 0, 0, 0.2451], ["Rb", "4g", 0.2668, 0.2575, 0], ["Na", "4g", 0.2642, 0.9175, 0], ["Na", "8h", 0.0183, 0.3532, 0.2493], ["In", "4g", 0.2229, 0.6273, 0], ["O", "4g", 0.0629, 0.7741, 0], ["O", "4g", 0.4169, 0.7248, 0], ["O", "8h", 0.1925, 0.5175, 0.2351]], "relaxed_in": "r²SCAN", "starting_structure": "a calculated one from the Materials Project"}, "ground_state": {"method": "r²SCAN", "program": "our DFT code", "energy_above_hull_meV_per_atom": 0, "magnetic_order": "none"}, "notes_on_the_results": {"notes": ["The highest energy at which Rb 4p holds most of the states is −9.53 eV, and the next band begins 5.80 eV above that.", "The rest of the states lies in shells that aren't named, such as most elements' outer s, or in no orbital, as between the atoms. At the conduction-band bottom it is so large that the named shells are a poor description. Most metals' empty p shells aren't projected on, so their neighbours' counts and shares take in part of that weight."]}, "run_times": {"this_property": ["Our DFT code, r²SCAN single point with density of states (40 atoms, 36 k-points, 288-point k-mesh for the density of states): 81 s on 16 vCPUs (AMD EPYC)."]}}